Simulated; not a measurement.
{"material": "amorphous As₃₆Ge₁₁Se₅₃", "family": "selector and phase-change alloys", "design": {"base": "Se", "second": "Ge", "second_percent": 11, "third": "As", "third_percent": 36, "fourth": null, "fourth_percent": 0}, "nominal_atomic_percent": {"As": 36.0, "Ge": 11.0, "Se": 53.0}, "method": "One cell of this glass, which learned potentials quenched from the melt and DFT then relaxed. One cell's values scatter about the glass's. The melts were cooled under a load, which was chosen to bring six trial glasses near their measured densities. So fast a quench leaves more disorder than a real glass has, and the composition may really crystallise or unmix. VASP then calculated the cells in r²SCAN+rVV10 at one k-point, without spin. A cell counts as relaxed if no force is over 0.15 eV/Å. A learned potential proposes how the ions follow a strain or a field, and directions in which it slides are pinned. That can leave one cell's modulus a fifth too high. The moduli are Voigt's averages, an upper bound. Neighbours are counted within 0.4 Å of the sum of their covalent radii but not across four-membered rings, and their means are over the atoms. The mean bond length averages each kind of bond's median. The formation energy is from the elements' crystals and molecules, whose runs had their own cutoff and k-meshes, with no correction. The electrons' responses are plain r²SCAN's. The spectrum is of independent electrons on a finer mesh, with the empty bands raised by HSE06's shift. Tauc's line is fitted where α is 100,000 to 400,000 per cm. The index is at 1550 nm, from that spectrum alone. The index leaves out the defects' absorption, below the Tauc gap or under 0.25 eV in r²SCAN. A nearly gapless cell's index can be a fifth from the others'.", "check_against_measurements": {"summary": "Against measurements on chalcogenide films and glasses, this method's mean error, and its root-mean-square error in a change, were: density 3% low and 4% (32 cases, and 1 with no value); Young's modulus 14% low and 20% (32 cases); index 7% high and 11% (18 cases); dielectric constant κ 4% high and 24% (8 cases, and 2 with no value); Tauc gap 22% low and 29% (27 cases). Over amorphous materials of all sorts, they were 1% high and 2% for 50 bond lengths, and 1% high and 13% for 53 coordination numbers. Between like materials the Tauc gap did no better than predicting no change. There were too few cases to judge dielectric constant κ. No formation energy or thermal conductivity was compared.", "properties": {"density": {"bar": "met", "least_change_taken_as_resolved": "10%"}, "Young's modulus": {"bar": "missed, with an error in a change of 20%, against a bar of 13% and 44% for predicting no change", "least_change_taken_as_resolved": "22%"}, "refractive index": {"bar": "missed, with an error in a change of 11%, against a bar of 3.5% and 22% for predicting no change", "least_change_taken_as_resolved": "13%"}, "mean bond length": {"bar": "missed, with an error in a change of 2.7% among films, against a bar of 2% and 22% for predicting no change", "least_change_taken_as_resolved": "4%"}, "mean coordination number": {"bar": "missed, with an error in a change of 13% (15% among films), against a bar of 10% and 69% for predicting no change", "least_change_taken_as_resolved": "17%"}}, "failed": {"Tauc gap, between like materials": "an error in a change of 29%, against a bar of 9% and 24% for predicting no change"}}, "atoms_in_the_cell": {"As": 36, "Ge": 11, "Se": 53}, "density_g_per_cm3": 4.35, "youngs_modulus_gpa": 15.814, "mean_coordination": 2.58, "mean_bond_length_angstrom": 2.425, "formation_energy_ev_per_atom": -0.083, "static_dielectric_constant": 9.585, "refractive_index": 2.771, "tauc_gap_ev": 1.578, "bulk_modulus_gpa": 15.167, "shear_modulus_gpa": 5.962, "electronic_dielectric_constant": 7.25, "hse06_gap_between_levels_at_gamma_ev": 1.509, "failures": [], "structure_from_the_learned_potential": {"cubic_cell_side_angstrom": 14.251, "positions_angstrom": {"As": [[5.815, 12.022, 14.172], [6.129, 6.604, 2.118], [7.684, 5.016, 0.914], [11.636, 3.436, 11.763], [10.68, 6.675, 5.714], [5.101, 10.55, 3.037], [14.134, 0.736, 7.074], [14.04, 0.865, 1.397], [12.847, 4.249, 13.81], [4.701, 8.815, 6.001], [3.976, 3.689, 0.917], [9.316, 12.602, 7.89], [3.231, 0.11, 1.004], [4.721, 12.837, 4.01], [12.383, 9.591, 2.939], [11.532, 7.169, 12.723], [7.341, 3.236, 4.045], [4.744, 8.373, 9.733], [7.838, 12.673, 12.834], [3.248, 10.235, 8.876], [6.192, 7.089, 12.383], [6.488, 3.769, 7.817], [0.041, 10.081, 13.904], [2.776, 8.512, 12.151], [0.566, 12.166, 8.682], [0.847, 7.73, 13.592], [10.403, 5.522, 11.165], [1.41, 9.332, 6.92], [12.245, 2.366, 7.14], [1.889, 4.984, 0.426], [9.42, 6.075, 3.643], [11.186, 13.133, 6.283], [3.484, 12.301, 6.096], [5.062, 10.847, 7.316], [13.868, 13.443, 13.803], [0.383, 10.282, 2.097]], "Ge": [[0.106, 6.795, 3.01], [2.981, 2.978, 7.419], [10.657, 1.062, 14.118], [11.522, 5.795, 8.976], [1.869, 12.093, 11.744], [8.815, 9.232, 11.599], [10.954, 12.782, 2.529], [10.144, 8.958, 8.309], [0.068, 5.115, 6.474], [6.149, 1.571, 6.648], [7.566, 0.758, 9.83]], "Se": [[3.142, 2.034, 2.419], [2.406, 5.034, 6.36], [7.389, 11.062, 11.083], [7.047, 10.942, 1.673], [2.248, 11.072, 13.86], [5.563, 7.333, 7.721], [0.095, 10.911, 10.691], [13.092, 3.555, 5.199], [13.115, 13.843, 8.933], [13.754, 4.897, 8.779], [12.151, 2.464, 1.188], [4.515, 3.483, 9.142], [3.119, 6.758, 10.485], [9.828, 12.149, 4.506], [3.992, 1.73, 5.689], [10.716, 11.086, 9.095], [7.933, 3.116, 9.569], [9.425, 8.708, 6.078], [1.171, 0.084, 12.205], [7.146, 6.364, 4.313], [14.065, 7.252, 5.373], [6.034, 14.118, 8.278], [6.595, 0.302, 11.959], [11.198, 10.814, 1.206], [1.806, 8.35, 2.446], [3.809, 12.097, 10.397], [12.264, 7.979, 8.554], [11.798, 13.894, 12.642], [13.72, 6.981, 11.759], [9.567, 2.703, 12.83], [5.628, 14.158, 1.021], [4.518, 8.079, 13.807], [13.089, 13.743, 3.117], [9.894, 5.102, 7.358], [12.316, 7.391, 1.931], [2.206, 10.529, 5.039], [4.233, 5.268, 2.72], [6.412, 4.813, 13.126], [6.573, 9.842, 4.784], [10.632, 1.179, 5.838], [9.349, 0.024, 1.54], [8.487, 7.893, 9.668], [7.429, 0.907, 4.752], [6.979, 2.855, 1.679], [9.711, 3.684, 3.939], [9.789, 14.245, 9.564], [2.588, 13.043, 2.927], [8.113, 8.016, 13.511], [1.35, 1.817, 8.663], [0.743, 3.412, 13.219], [0.66, 4.551, 2.479], [13.691, 10.663, 7.208], [11.138, 9.457, 11.976]]}}, "structure_relaxed_by_dft": {"cubic_cell_side_angstrom": 14.314, "positions_angstrom": {"As": [[5.809, 12.158, 14.159], [6.04, 6.662, 2.23], [7.667, 5.148, 0.983], [11.677, 3.59, 11.827], [10.705, 6.841, 5.733], [5.195, 10.551, 2.996], [14.238, 0.703, 7.138], [14.069, 0.486, 1.428], [13.178, 4.77, 13.494], [4.892, 8.838, 5.907], [4.012, 3.673, 0.979], [9.439, 12.651, 7.85], [3.196, 0.05, 1.027], [4.744, 12.8, 4.019], [12.334, 9.499, 2.909], [11.233, 7.21, 12.734], [7.443, 3.318, 4.044], [4.578, 8.372, 9.654], [7.911, 12.68, 12.865], [3.124, 10.221, 8.826], [6.111, 7.146, 12.441], [6.507, 3.772, 7.868], [14.307, 10.165, 14.008], [2.713, 8.572, 12.226], [0.822, 12.228, 8.869], [0.812, 7.792, 13.753], [10.312, 5.555, 11.052], [1.616, 9.15, 7.118], [12.311, 2.29, 7.12], [1.998, 5.102, 0.515], [9.475, 6.166, 3.63], [11.276, 13.113, 6.179], [3.412, 12.164, 6.033], [5.011, 10.818, 7.369], [13.667, 13.359, 13.735], [0.34, 10.244, 2.172]], "Ge": [[0.033, 6.673, 2.963], [2.978, 2.983, 7.498], [10.836, 1.222, 0.033], [11.536, 5.851, 8.915], [2.059, 12.346, 11.956], [8.743, 9.335, 11.551], [10.933, 12.746, 2.532], [10.157, 9.043, 8.351], [0.067, 5.077, 6.428], [6.168, 1.577, 6.708], [7.742, 0.775, 9.826]], "Se": [[3.059, 2.023, 2.409], [2.412, 5.076, 6.481], [7.318, 11.162, 11.058], [7.09, 11.089, 1.595], [2.215, 11.132, 14.049], [5.436, 7.235, 7.698], [0.28, 11.073, 10.915], [13.311, 3.378, 5.19], [13.245, 13.76, 8.918], [13.752, 4.937, 8.742], [12.559, 2.313, 1.231], [4.543, 3.453, 9.215], [2.925, 6.808, 10.566], [9.761, 12.189, 4.505], [3.989, 1.709, 5.771], [10.815, 11.16, 9.118], [7.965, 3.164, 9.638], [9.322, 8.775, 6.158], [1.018, 0.149, 12.436], [7.218, 6.479, 4.368], [14.068, 7.176, 5.276], [6.189, 14.136, 8.315], [6.992, 0.454, 12.065], [11.121, 10.748, 1.202], [1.728, 8.242, 2.325], [4.009, 12.716, 10.911], [12.282, 8.049, 8.577], [11.686, 14.139, 12.65], [13.554, 6.8, 11.985], [9.792, 3.078, 13.274], [5.591, 14.281, 1.01], [4.415, 7.969, 13.942], [13.111, 13.436, 3.187], [9.929, 5.161, 7.286], [12.335, 7.335, 1.809], [2.318, 10.231, 5.054], [4.265, 5.179, 2.867], [6.471, 4.9, 13.206], [6.744, 10.05, 4.76], [10.731, 1.103, 5.753], [9.426, 0.022, 1.543], [8.404, 8.001, 9.623], [7.463, 1.006, 4.767], [7.041, 2.92, 1.674], [9.82, 3.768, 3.914], [9.97, 0.065, 9.407], [2.578, 13.083, 3.012], [8.044, 8.164, 13.503], [1.324, 1.859, 8.744], [0.962, 3.723, 13.105], [0.694, 4.468, 2.482], [14.072, 10.654, 7.416], [11.094, 9.496, 11.964]]}}, "run_times": ["melt and quench on a learned NEP in LAMMPS, and an anneal on PET-MAD-S 1.6, 6 runs (100 atoms): 1,006 to 1,145 s each on 4 vCPUs (AMD EPYC).", "r²SCAN+rVV10 relaxation in VASP, 6 runs (100 atoms): 427 to 1,272 s each on 16 vCPUs (AMD EPYC, Intel Xeon).", "r²SCAN response to a field in VASP, 4 runs (100 atoms): 1,973 to 3,527 s each on 16 vCPUs (AMD EPYC).", "r²SCAN+rVV10 force constants in VASP, 4 runs (100 atoms): 603 to 709 s each on 16 vCPUs (AMD EPYC, Intel Xeon).", "r²SCAN+rVV10 elastic constants in VASP, 6 runs (100 atoms): 716 to 1,679 s each on 16 vCPUs (AMD EPYC, Intel Xeon).", "HSE06 levels in VASP, 4 runs (100 atoms): 214 to 267 s each on 16 vCPUs (AMD EPYC, Intel Xeon).", "r²SCAN optical spectrum in VASP, 4 runs (100 atoms): 646 to 1,584 s each on 16 vCPUs (AMD EPYC, Intel Xeon)."]}